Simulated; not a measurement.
{"formula": "La2RuC", "space_group": "Immm", "property": "relaxed structure and formation energy", "method": {"name": "r²SCAN+rVV10", "program": "dft", "known_error": "On layered crystals in our tests, it missed measured formation enthalpies by 0.08 eV per atom and volumes by 1.9% on average. Its competing phases and elements may have used any of our builds. Put on one zero, their energies agreed within 0.13 meV per atom in nine of ten, but about one magnetic run in fifty ended in another state."}, "notes": ["A learned potential took the relaxation's first steps, and DFT finished it. No distortion of lower symmetry was looked for, except any that an order of spins or orbitals brings, so the crystal may be unstable against one.", "The hull is built from a list of measured and predicted phases of these elements, in the same method. Most of those were relaxed by a learned potential and then loosely by DFT, which in a few left the potential's cell as it was.", "In our tests the cohesive energies of 22 transition metals missed by 0.4 eV per atom on average, and a compound carries its elements' errors in proportion.", "The states at the Fermi level are averaged over about 0.1 eV.", "The formation energy is relative to double hcp La, hcp Ru and graphite.", "Our list of phases has no other structure of this formula, so none was compared.", "r²SCAN+rVV10 can give a metal moments that are too large, or that the real one lacks, and can choose the wrong order."], "structure": {"cell": {"a": 3.746, "b": 3.9, "c": 14.362}, "sites": [["La", "4i", 0, 0, 0.3764], ["Ru", "2a", 0, 0, 0], ["C", "2d", 0.5, 0, 0.5]], "relaxed_in": "r²SCAN+rVV10", "before_relaxation": {"source": "a calculated one from the Alexandria database", "space_group": "Immm", "cell": {"a": 3.772, "b": 3.938, "c": 14.409}, "sites": [["La", "4i", 0, 0, 0.379], ["Ru", "2a", 0, 0, 0], ["C", "2d", 0.5, 0, 0.5]]}}, "values": {"formation_energy_eV_per_atom": -0.214, "energy_above_hull_meV_per_atom": 122, "cohesive_energy_eV_per_atom": 5.93, "band_gap_eV": 0.0, "states_at_fermi_level_per_eV_per_atom": 0.72, "unenhanced_sommerfeld_coefficient_mJ_per_K2_per_mol_of_atoms": 1.7, "density_g_per_cm3": 6.19, "volume_Å3_per_atom": 26.22, "magnetic_order": "antiferromagnetic", "kind_of_order_is_decided_in_this_method": true, "net_moment_μB_per_formula_unit": 0.0, "dimensions_of_bonding": 2, "is_polar": false, "nearest_neighbours_Å": {"Ru–C": 1.95, "La–C": 2.58}, "neighbours": {"La": "2 C at 2.58 Å (93° apart), 4 Ru at 3.23 Å and 5 La (1 at 3.55, 2 at 3.75 and 2 at 3.90 Å)", "Ru": "2 C at 1.95 Å (180° apart) and 8 La at 3.23 Å", "C": "2 Ru at 1.95 Å (180° apart) and 4 La at 2.58 Å [CRu₂La₄ octahedron, angles 87 to 93°]"}, "shortest_distances_of_other_pairs_Å": {"Ru–Ru": 3.75}, "lowest_mixture_of_other_formulas": [{"formula": "La2Ru", "space_group": "Pnma", "share_of_atoms": 0.476, "formation_energy_eV_per_atom": -0.296, "structure_is_from": "OQMD"}, {"formula": "La7Ru4C9", "space_group": "C2/m", "share_of_atoms": 0.397, "formation_energy_eV_per_atom": -0.371, "structure_is_by_analogy": true}, {"formula": "La11Ru3C18", "space_group": "R-3", "share_of_atoms": 0.127, "formation_energy_eV_per_atom": -0.38, "structure_is_by_analogy": true}], "energy_above_that_mixture_meV_per_atom": 122}, "notes_on_the_results": {"notes": ["The strongest bonds, judged by their lengths, form layers, and the shortest contact between those is La–La at 4.53 Å."]}, "run_times": {"relaxation_and_ground_state": ["The learned potential PET-MAD, first guess at the structure, which DFT may not use (4 atoms): 14 s on 4 vCPUs (AMD EPYC).", "r²SCAN+rVV10 single point, 7 runs: from 8 s (4 atoms, 320 k-points, light settings) to 21 s (8 atoms, 160 k-points, spin-polarised, light settings) on 4 vCPUs, summing to 1.8 min.", "r²SCAN+rVV10 single point, 4 runs (8 atoms, spin-polarised): from 8 s (200 k-points, light settings) to 17 s (462 k-points) on 16 vCPUs (AMD EPYC), summing to 49 s.", "r²SCAN+rVV10 relaxation, 3 runs (spin-polarised): from 18 s (8 atoms, 196 k-points, 4 steps) to 40 s (4 atoms, 1,944 k-points, 6 steps) on 16 vCPUs (AMD EPYC), summing to 78 s.", "r²SCAN+rVV10 single point with band energies (8 atoms, 462 k-points, bands at 206 k-points, spin-polarised): 27 s on 16 vCPUs (AMD EPYC).", "Together these used 49 vCPU-minutes."]}}